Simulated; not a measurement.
{"formula": "Ca2NiSn3", "space_group": "Cm", "property": "plasma frequency and Fermi velocity", "method": {"name": "r²SCAN", "program": "The DFT code and BoltzTraP2 26.3.1", "known_error": "In our tests on 28 metals, its plasma frequencies missed the measured ones by 13% in the median and were mostly too high, most of all in the magnets Fe and FeSn, at 1.7 and 2.6 times the measured."}, "notes": ["BoltzTraP2 interpolated the bands from 384 irreducible k-points. The sums over the Fermi surface are at 300 K, without spin–orbit coupling. The plasma frequency is Drude's, unscreened. All electrons are taken to have one mean free path λ, which isn't calculated. Correlations that make electrons heavier are left out."], "values": {"plasma_frequency_eV": 3.25, "rms_fermi_velocity_1e5_m_per_s": 4.13, "resistivity_times_mean_free_path_1e-16_ohm_m2": 20.8, "lowest_plasma_frequency_eV": 3.05, "highest_plasma_frequency_eV": 3.5, "resistivity_times_mean_free_path_along_best_axis_1e-16_ohm_m2": 18.0, "resistivity_times_mean_free_path_along_worst_axis_1e-16_ohm_m2": 22.8}, "structure": {"cell": {"a": 11.02, "b": 4.656, "c": 7.68, "beta": 131.96}, "sites": [["Ca", "2a", 0, 0, 0], ["Ca", "2a", 0.1125, 0, 0.5872], ["Ni", "2a", 0.3666, 0, 0.5254], ["Sn", "2a", 0.3784, 0, 0.1993], ["Sn", "2a", 0.6569, 0, 0.9138], ["Sn", "2a", 0.7403, 0, 0.4159]], "relaxed_in": "r²SCAN", "starting_structure": "a calculated one from the Alexandria database"}, "ground_state": {"method": "r²SCAN", "program": "dft", "energy_above_hull_meV_per_atom": 82, "magnetic_order": "none"}, "notes_on_the_results": {"notes": ["The plasma frequency is 3.50 eV at 16° from the normal to the bc plane, 3.18 at 16° from c and 3.05 along b, with a root mean square of 3.25. On their own k-mesh, these sums have 0.58 states per eV and atom at the Fermi level.", "The resistivity times λ is 18.0 × 10⁻¹⁶ Ω m² at 3° from the normal to the bc plane, 22.1 at 3° from c and 22.8 along b, with a harmonic mean of 20.8."]}, "run_times": {"this_property": ["r²SCAN single point with band energies (6 atoms, 320 k-points, bands at 139 k-points): 20 s on 4 vCPUs (AMD EPYC).", "r²SCAN single point with band energies, 2 runs (6 atoms, 320 k-points): 19 s (bands at 320 k-points) and 20 s (bands at 384 k-points) on 16 vCPUs.", "BoltzTraP2, band interpolation and Boltzmann transport, 2 runs (6 atoms, 5 bands): 3 s (139 irreducible k-points) and 4 s (384 irreducible k-points) on 4 vCPUs (Intel Xeon).", "Together these used 12 vCPU-minutes."]}}